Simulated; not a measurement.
{"material": "amorphous Ti₆₅Zr₂₇Si₈ oxide", "nominal_atomic_percent": {"O": 66.67, "Si": 2.67, "Ti": 21.67, "Zr": 9.0}, "how_its_cells_were_made": "The learned potential PET-MAD-S 1.6 cooled 6 melts of about 100 atoms (starting temperature 3100 to 3900 K) at 69 to 86 K/ps, with its pressure corrected to DFT's, to 45% of their starting temperature, and then to 300 K in a few ps. VASP, in r²SCAN+rVV10 without spin, then relaxed each glass's atoms and volume at 0 K. Springs kept the hot anions from pairing. So fast a quench leaves more disorder than a real glass has, and the composition may really crystallise or unmix.", "cell": "Number 2 of 5. One cell's values scatter about the glass's.", "atoms_in_the_cell": {"O": 66, "Si": 2, "Ti": 22, "Zr": 9}, "structure": {"method": "A learned potential's quench, last relaxed in r²SCAN+rVV10 by our DFT code.", "cubic_cell_side_angstrom": 10.367, "positions_angstrom": {"O": [[5.85, 1.89, 5.56], [7.47, 0.59, 1.03], [6.82, 4.7, 8.97], [9.52, 1.95, 9.9], [3.14, 5.05, 8.3], [5.1, 3.16, 7.8], [8.65, 9.05, 2.27], [5.0, 0.24, 1.38], [3.74, 0.88, 7.46], [7.99, 10.27, 5.33], [9.84, 3.3, 2.09], [2.98, 2.0, 2.96], [1.47, 3.98, 3.7], [0.99, 6.46, 8.81], [8.72, 1.4, 3.18], [0.61, 0.23, 8.95], [8.48, 2.86, 5.14], [4.79, 9.05, 9.52], [8.3, 7.09, 8.55], [0.48, 6.21, 6.35], [2.84, 9.52, 2.31], [2.76, 6.07, 5.58], [7.01, 8.04, 0.18], [2.92, 6.58, 3.17], [9.45, 6.96, 0.8], [9.86, 4.56, 10.2], [5.46, 6.87, 8.59], [8.01, 5.21, 2.23], [4.65, 8.16, 5.08], [8.25, 5.71, 5.61], [7.28, 7.93, 6.51], [3.23, 2.86, 5.72], [1.58, 2.74, 8.66], [9.51, 7.86, 4.97], [4.81, 8.05, 1.74], [2.82, 0.43, 10.18], [1.59, 0.33, 6.54], [9.39, 9.06, 9.92], [0.86, 7.99, 2.67], [5.29, 1.3, 9.63], [5.23, 5.43, 6.28], [0.56, 2.83, 6.05], [0.62, 0.78, 4.13], [5.51, 9.62, 6.85], [3.3, 6.65, 0.23], [6.12, 2.4, 3.04], [1.73, 8.82, 4.98], [1.43, 5.27, 1.39], [4.8, 3.36, 1.11], [7.76, 2.23, 8.16], [4.18, 4.19, 3.49], [9.25, 4.29, 7.79], [9.5, 0.9, 7.04], [1.99, 2.98, 0.73], [10.05, 8.64, 7.32], [6.2, 10.24, 3.71], [7.35, 10.04, 8.51], [7.44, 3.1, 0.79], [6.32, 5.37, 3.81], [5.73, 5.67, 1.01], [0.26, 0.56, 1.32], [6.96, 7.81, 3.74], [3.76, 0.45, 4.69], [9.96, 5.78, 3.49], [1.47, 8.43, 0.39], [2.66, 8.09, 7.61]], "Si": [[4.39, 0.07, 10.23], [8.51, 7.66, 10.05]], "Ti": [[2.62, 3.88, 2.39], [4.33, 2.41, 4.41], [7.25, 1.38, 4.33], [5.87, 1.97, 1.04], [2.37, 0.32, 3.5], [2.22, 1.99, 7.04], [10.22, 8.96, 1.51], [9.03, 0.48, 8.75], [2.18, 6.28, 7.31], [9.24, 2.81, 6.8], [9.11, 6.91, 6.71], [9.82, 5.18, 1.64], [1.29, 1.43, 10.25], [6.46, 8.96, 5.14], [5.03, 7.12, 0.12], [2.71, 7.75, 1.73], [5.15, 4.91, 7.95], [8.24, 3.78, 9.29], [8.88, 1.73, 1.35], [8.11, 6.27, 3.92], [6.44, 8.4, 8.12], [6.23, 4.44, 2.17]], "Zr": [[1.53, 4.66, 9.79], [10.27, 2.68, 4.02], [6.58, 9.22, 1.99], [5.85, 1.33, 7.62], [4.56, 6.18, 4.54], [10.17, 9.76, 5.62], [1.14, 6.85, 4.41], [3.4, 9.53, 6.26], [1.09, 8.62, 8.87]]}}, "density": {"method": "The volume that VASP's r²SCAN+rVV10 gave after the learned potential's quench.", "known_error": "It was 4% from the measured density (root mean square) in 45 oxide glasses and dense films.", "g_per_cm3": 4.45}, "thermal_conductivity": {"method": "Calculated by the harmonic theory of Allen and Feldman, in r²SCAN+rVV10 without spin, by our plane-wave PAW DFT code. That relaxed the cell's atoms again at its volume, to 0.003 eV/Å, and found its force constants by perturbation theory, at 500 eV and Γ. They were interpolated to 4×4×4 wavevectors, with the long-ranged forces of the Born charges. A mode's diffusivity sums its couplings to the others by the heat flux, and we gave that sum's delta function a Gaussian's standard deviation of 1.2 meV, which is four spacings of the lower half of the modes. The modes have Bose–Einstein statistics, and the structure is frozen at every temperature. Anharmonicity, the long free paths of sound waves, any electrons' heat and a film's interfaces are left out.", "known_error": "It usually reads low, and it failed its check on films. For about 55 bulk oxide glasses at room temperature, it gave a median 0.8 of the measured value, and 0.65 to 1.1 for eight in ten. About a quarter of those were measured as diffusivities, which we multiplied by our own heat capacities. For 19 oxide and nitride films the median was 0.8 too, but that range was 0.5 to 1.6, and it predicted the changes between one laboratory's films no better than assuming none. In–Zn and In–Ga–Zn oxides read 0.45 to 0.75, and no oxide of Hf or Zr could be checked. Other temperatures are nearly unchecked, and the cold values can be much lower still, as Si₃N₄'s was at 100 K.", "at_300_k_w_per_m_k": 1.2, "along_x_y_and_z_at_300_k_w_per_m_k": [1.23, 1.12, 1.25], "by_temperature_w_per_m_k": {"100 K": 0.529, "150 K": 0.787, "200 K": 0.973, "250 K": 1.1, "300 K": 1.2, "400 K": 1.31, "500 K": 1.38, "600 K": 1.42}}, "dielectric_response": {"method": "Perturbation theory in r²SCAN+rVV10 by our DFT code, on a shifted 2×2×2 mesh, with the ions' part from the harmonic modes at Γ. One soft mode can dominate that part in a cell.", "known_error": "These weren't themselves checked against measurements. In 356 oxide cells both constants were a median 2% above those of a method in VASP, whose static constant erred by about 25% against measured oxides. That one was 1.6 to 1.8 times too high for five of nine films with much La or Zr, and only 0.4 to 0.6 of the four highest measured constants, those of Nb₂O₅, SrTa₂O₆, LaLuO₃ and a bismuth borate.", "electronic_dielectric_constant": 5.34, "static_dielectric_constant": 30.5, "mean_born_charges_e": {"O": -2.59, "Si": 3.72, "Ti": 5.15, "Zr": 5.59}}, "notes_on_the_results": {"remarks": ["One melt gave no relaxation. The relaxation stalled."]}, "run_times": ["r²SCAN+rVV10 relaxation, perturbation theory with a field and Allen–Feldman sums in our DFT code (99 atoms): 492 s on 16 vCPUs (AMD EPYC)."]}